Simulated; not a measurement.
{"formula": "Ag4PdF5", "space_group": "I4/m", "property": "plasma frequency and Fermi velocity", "method": {"name": "r²SCAN", "program": "The DFT code and BoltzTraP2 26.3.1", "known_error": "In our tests on 28 metals, its plasma frequencies missed the measured ones by 13% in the median and were mostly too high, most of all in the magnets Fe and FeSn, at 1.7 and 2.6 times the measured."}, "notes": ["BoltzTraP2 interpolated the bands from 8212 irreducible k-points. The sums over the Fermi surface are at 300 K, without spin–orbit coupling, averaged over magnetic domains. The plasma frequency is Drude's, unscreened. All electrons are taken to have one mean free path λ, which isn't calculated. Correlations that make electrons heavier are left out.", "These are the figures of the magnetic order that is given, and can change much with that order.", "The remaining notes are on the crystal's structure and ground state.", "Without a U, r²SCAN can turn an insulating oxide or halide with moments into a metal.", "r²SCAN can give a metal moments that are too large, or that the real one lacks, and can choose the wrong order."], "caution": "Some of these results are doubtful; see the notes after them.", "values": {"plasma_frequency_eV": 1.31, "rms_fermi_velocity_1e5_m_per_s": 2.66, "resistivity_times_mean_free_path_1e-16_ohm_m2": 89.0, "lowest_plasma_frequency_eV": 0.68, "highest_plasma_frequency_eV": 2.05, "resistivity_times_mean_free_path_along_best_axis_1e-16_ohm_m2": 37.0, "resistivity_times_mean_free_path_along_worst_axis_1e-16_ohm_m2": 299}, "structure": {"cell": {"a": 8.42, "c": 4.142}, "sites": [["Ag", "8h", 0.1434, 0.4113, 0], ["Pd", "2a", 0, 0, 0], ["F", "2b", 0, 0, 0.5], ["F", "8h", 0.1354, 0.781, 0]], "relaxed_in": "r²SCAN", "starting_structure": "a calculated one from the Alexandria database"}, "ground_state": {"method": "r²SCAN", "program": "dft", "energy_above_hull_meV_per_atom": 38, "magnetic_order": "antiferromagnetic"}, "notes_on_the_results": {"notes": ["The plasma frequency is 0.68 eV in the ab plane and 2.05 along c, with a root mean square of 1.31. On their own k-mesh, these sums have 0.14 states per eV and atom at the Fermi level.", "The resistivity times λ is 299 × 10⁻¹⁶ Ω m² in the ab plane and 37.0 along c, with a harmonic mean of 89.0.", "In this method it has few carriers, whose number rests on a slight overlap of the bands, so these figures are only rough.", "The remaining notes are on the crystal's structure and ground state.", "Against the structure on which the magnetic orders were first compared, the lowest one's relaxation strains the crystal by up to 2.8% and shifts atoms by up to 0.09 Å."]}, "run_times": {"this_property": ["r²SCAN single point with band energies, 43 runs (20 atoms, 324 k-points, spin-polarised): from 70 s (bands at 343 k-points) to 2.2 min (bands at 342 k-points) on 16 vCPUs, summing to 75 min.", "BoltzTraP2, band interpolation and Boltzmann transport, 4 runs (20 atoms, 6 bands): from 3 s (141 irreducible k-points) to 31 s (2,809 irreducible k-points) on 4 vCPUs, summing to 43 s.", "BoltzTraP2, band interpolation and Boltzmann transport (20 atoms, 6 bands, 8,212 irreducible k-points): 3.2 min on 32 vCPUs (AMD EPYC).", "Together these used 22 vCPU-hours."]}}